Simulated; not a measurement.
{"material": "amorphous Ge₂₇In₁₈Se₅₅", "family": "selector and phase-change alloys", "design": {"base": "Se", "second": "In", "second_percent": 18, "third": "Ge", "third_percent": 27, "fourth": null, "fourth_percent": 0}, "nominal_atomic_percent": {"Ge": 27.0, "In": 18.0, "Se": 55.0}, "method": "A learned potential (a NEP) cooled 6 melts of about 100 atoms (starting temperature 1200 K) at 0.7 to 2.1 K/ps, under 0.3 GPa, and another, PET-MAD, annealed them. r²SCAN+rVV10 then relaxed each glass's atoms and volume at 0 K. The melts were cooled under a load, which was chosen to bring six trial glasses near their measured densities. So fast a quench leaves more disorder than a real glass has, and the composition may really crystallise or unmix. VASP then calculated the cells in r²SCAN+rVV10 at one k-point, without spin. A cell counts as relaxed if no force is over 0.15 eV/Å. A learned potential proposes how the ions follow a strain or a field, and directions in which it slides are pinned. That can leave one cell's modulus a fifth too high. The moduli are Voigt's averages, an upper bound. Neighbours are counted within 0.4 Å of the sum of their covalent radii but not across four-membered rings, and their means are over the atoms. The mean bond length averages each kind of bond's median. The formation energy is from the elements' crystals and molecules, whose runs had their own cutoff and k-meshes, with no correction. The electrons' responses are plain r²SCAN's. The spectrum is of independent electrons on a finer mesh, with the empty bands raised by HSE06's shift. Tauc's line is fitted where α is 100,000 to 400,000 per cm. The index is at 1550 nm, from that spectrum alone. The index leaves out the defects' absorption, below the Tauc gap or under 0.25 eV in r²SCAN. A nearly gapless cell's index can be a fifth from the others'.", "check_against_measurements": {"summary": "Against measurements on chalcogenide films and glasses, this method's mean error, and its root-mean-square error in a change, were: density 3% low and 4% (32 cases, and 1 with no value); Young's modulus 14% low and 20% (32 cases); index 7% high and 11% (18 cases); dielectric constant κ 4% high and 24% (8 cases, and 2 with no value); Tauc gap 22% low and 29% (27 cases). Over amorphous materials of all sorts, they were 1% high and 2% for 50 bond lengths, and 1% high and 13% for 53 coordination numbers. Between like materials the Tauc gap did no better than predicting no change. There were too few cases to judge dielectric constant κ. No formation energy or thermal conductivity was compared.", "properties": {"density": {"bar": "met", "least_change_taken_as_resolved": "10%"}, "Young's modulus": {"bar": "missed, with an error in a change of 20%, against a bar of 13% and 44% for predicting no change", "least_change_taken_as_resolved": "22%"}, "refractive index": {"bar": "missed, with an error in a change of 11%, against a bar of 3.5% and 22% for predicting no change", "least_change_taken_as_resolved": "13%"}, "mean bond length": {"bar": "missed, with an error in a change of 2.7% among films, against a bar of 2% and 22% for predicting no change", "least_change_taken_as_resolved": "4%"}, "mean coordination number": {"bar": "missed, with an error in a change of 13% (15% among films), against a bar of 10% and 69% for predicting no change", "least_change_taken_as_resolved": "17%"}}, "failed": {"Tauc gap, between like materials": "an error in a change of 29%, against a bar of 9% and 24% for predicting no change"}}, "remarks": ["Tauc's line is fitted to the cells' mean r²SCAN spectrum of independent electrons, raised by that much, where α is 100,000 to 400,000 cm⁻¹."], "density_g_per_cm3": {"mean": 5.083, "standard_error": 0.018, "cells": 6}, "youngs_modulus_gpa": {"mean": 28.852, "standard_error": 1.071, "cells": 6}, "refractive_index": {"mean": 3.167, "standard_error": 0.024, "cells": 4}, "static_dielectric_constant": {"mean": 17.769, "standard_error": 0.227, "cells": 4}, "tauc_gap_ev": {"mean": 1.041, "standard_error": 0.035, "cells": 4}, "mean_coordination": {"mean": 3.203, "standard_error": 0.045, "cells": 6}, "mean_bond_length_angstrom": {"mean": 2.586, "standard_error": 0.005, "cells": 6}, "formation_energy_ev_per_atom": {"mean": -0.325, "standard_error": 0.005, "cells": 6}, "reuss_lower_bound_on_youngs_modulus_gpa": 27.06, "neighbours": {"Ge": {"Ge": {"number": 0.704, "median_distance_angstrom": 2.527}, "In": {"number": 0.049, "median_distance_angstrom": 2.706}, "Se": {"number": 2.759, "median_distance_angstrom": 2.489}}, "In": {"Ge": {"number": 0.074, "median_distance_angstrom": 2.706}, "Se": {"number": 4.157, "median_distance_angstrom": 2.687}}, "Se": {"Ge": {"number": 1.355, "median_distance_angstrom": 2.489}, "In": {"number": 1.361, "median_distance_angstrom": 2.687}}}, "spectrum": {"note": "Near and below the gap it includes the defect states that so fast a quench leaves.", "photon_energy_ev": [0.5, 1.0, 1.5, 2.0, 2.5, 3.0, 3.5, 4.0], "epsilon_2": [0.001, 0.478, 2.849, 4.309, 5.83, 7.584, 9.068, 10.232]}, "notes_on_the_results": {"remarks": ["1 of the 6 melts showed Bragg peaks at first, and ended amorphous only when cooled again, faster.", "HSE06's highest filled and lowest empty levels at Γ, which may be a defect's, lie 1.02, 1.06, 1.17, 1.14 eV apart in the cells. It puts the six levels on each side of the gap 0.39 eV further apart, on average, than r²SCAN does.", "The cells' own indices are 3.229, 3.179, 3.133, 3.126, and those cells' mean density is 5.066 g/cm³."]}, "run_times": ["melt and quench on a learned NEP in LAMMPS, and an anneal on PET-MAD-S 1.6, 6 runs (100 atoms): 1,103 to 1,279 s each on 4 vCPUs (AMD EPYC).", "r²SCAN+rVV10 relaxation in VASP, 6 runs (100 atoms): 438 to 1,616 s each on 16 vCPUs (AMD EPYC, Intel Xeon).", "r²SCAN response to a field in VASP, 4 runs (100 atoms): 1,262 to 2,016 s each on 16 vCPUs (AMD EPYC, Intel Xeon).", "r²SCAN+rVV10 force constants in VASP, 4 runs (100 atoms): 427 to 740 s each on 16 vCPUs (AMD EPYC, Intel Xeon).", "r²SCAN+rVV10 elastic constants in VASP, 6 runs (100 atoms): 859 to 1,267 s each on 16 vCPUs (AMD EPYC).", "HSE06 levels in VASP, 4 runs (100 atoms): 117 to 308 s each on 16 vCPUs (AMD EPYC, Intel Xeon).", "r²SCAN optical spectrum in VASP, 4 runs (100 atoms): 350 to 540 s each on 16 vCPUs (AMD EPYC, Intel Xeon)."]}